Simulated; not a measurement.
{"property": "migration barrier, by several methods", "host": "SiC", "host_structure": "3C", "defect": "interstitial V", "charge": 0, "unpaired_electrons": 5, "definition": "The highest point of the lowest path that was found on which the guest can travel without end in at least one direction, counted from the defect's lowest form (a form is a relaxed local minimum), at a fixed charge and spin. As for diffusion in equilibrium, the path needn't pass through that form, though a guest that starts there has to get out of it first. The guest may take a host atom's site while that atom stays beside it (within 3.3 Å for the lowest form, unless the path has a lower one, and about 4.7 Å on the way, or 0.3 Å more in the larger cell). It leaves out the energy to form the defect, and any trapping at others. That path is r²SCAN's, for travel in all three dimensions. A rough first look in r²SCAN tried the charges +4, +3, +2, +1 and 0. This one was taken as the lowest of those over part of the gap. It needn't be the stable one at a given Fermi level.", "in_every_method": "The structures are r²SCAN's, in fixed supercells on the host's r²SCAN lattice, and the other methods' values are at those. A method shares the doubts of those that it builds on. There is no zero-point, thermal or spin–orbit term, and the two functionals have no added dispersion term. The number of unpaired electrons is held.", "check_against_measurements": "Only the two functionals were set against measurements of anything like this defect. The search can miss a lower form or path, which no later method would mend, and a measured barrier can include trapping or be along a harder direction.", "methods": [{"method": "r²SCAN", "program": "dft", "how": "Plane-wave PAW DFT, on the host's r²SCAN lattice, with the supercell fixed and all atoms free. Forms were relaxed from many starts and joined by climbing-image elastic bands, in r²SCAN at 420 eV, in 128 sites with one mean-value k-point. The search then went on from its low forms and hops in 250 sites with one mean-value k-point. In all it took 232 relaxations and 159 bands in r²SCAN. r²SCAN's barrier is from single points on the deciding structures, at 520 eV with 2×2×2 k-points. Those runs were made earlier, and aren't among the times below.", "known_error": "It missed 10 loosely measured barriers of interstitials, most in nitrides, by 0.43 eV on average (at worst 1.15 too low).", "doubts": ["Some of these results are doubtful; see the notes after them."], "barrier_eV": 3.48, "notes_on_the_results": {"doubts": ["In r²SCAN, at the highest saddle, a mostly filled level lies 0.13 eV above the host's conduction edge, so with that method's gap the defect may not hold this charge there.", "If the spin changes on the way, to 3 unpaired electrons, the barrier in r²SCAN could be as low as 2.88 eV. The crossing between the spins wasn't calculated.", "If the spin changes on the way, to 3 unpaired electrons, the barrier in HSE06 could be as low as 2.90 eV. The crossing between the spins wasn't calculated. That was in the earlier runs, in which HSE06 also relaxed the structures.", "If the spin changes on the way, to 1 unpaired electrons, the barrier in r²SCAN in the smaller cell could be as low as 3.09 eV. The crossing between the spins wasn't calculated."]}}, {"method": "HSE06", "program": "dft", "how": "r²SCAN's value, plus the change from r²SCAN to HSE06 in self-consistent single points, in 128 sites at 520 eV with one mean-value k-point.", "known_error": "With its own structures it did about as well as r²SCAN on those.", "barrier_eV": 3.5}, {"method": "RPA+ on r²SCAN's orbitals", "program": "dft", "how": "r²SCAN's value, plus the change from r²SCAN to exact exchange with random-phase correlation and a local short-range correction, evaluated once on r²SCAN's orbitals. That is for the whole cell of 128 sites at 500 eV, without the cores' correlation, at the one k-point (½, ½, 0).", "known_error": "It wasn't checked on this sort of defect, and was no nearer than r²SCAN to other guests' measured barriers. Another k-point moved its change by up to 0.24 eV in a test with a small gap, and by 0.03 or less in four others.", "barrier_eV": 3.76, "each_run_with_its_scf": ["31.4 minutes on 32 vCPUs, with 31 GiB", "36.4 minutes on 32 vCPUs, with 31 GiB"]}, {"method": "RPA+ on HSE06's orbitals", "program": "dft", "how": "HSE06's value, plus the change from HSE06 to exact exchange with random-phase correlation and a local short-range correction, evaluated once on HSE06's orbitals. That is for the whole cell of 128 sites at 500 eV, without the cores' correlation, at the one k-point (½, ½, 0).", "known_error": "It wasn't checked on this sort of defect, and was no nearer than r²SCAN to other guests' measured barriers. Other k-points moved its change by up to 0.05 eV in five hops in Si and Ge.", "barrier_eV": 3.7, "each_run_with_its_scf": ["29.2 minutes on 60 vCPUs, with 50 GiB", "47.7 minutes on 60 vCPUs, with 50 GiB"]}, {"method": "CCSD(T) embedded in RPA+", "program": "dft", "how": "The value in RPA+ on HSE06's orbitals, plus the change when coupled cluster with singles, doubles and perturbative triples replaces it for 61 electrons on and around 1 V, 1 Si and 6 C, in the same cell and at the same k-point. It keeps about 8 to 11 virtual natural orbitals for each occupied one, with an MP2 correction for more. The rest of the crystal stays in RPA+.", "known_error": "It wasn't checked on this sort of defect, and was no nearer than r²SCAN to other guests' measured barriers. A larger region or more virtual orbitals moved it by up to 0.03 eV in five simple closed-shell hops.", "barrier_eV": 3.93, "each_run_with_its_scf_and_rpa": ["200.3 minutes on 60 vCPUs, with 85 GiB", "101.7 minutes on 60 vCPUs, with 86 GiB"]}], "warnings_in_those_runs": {"correlation_precision": "With these settings, the correlated method runs partly below double precision."}, "structures": {"about": "r²SCAN's places in the smaller cell, in Å, of the atoms near the change, at the minimum and then at the saddle, where like atoms are paired by nearness. The saddle needn't lie beside the minimum, so the arrows needn't show a single hop, and an atom's periodic image may be nearer to the guest than the place that is shown. A star marks CCSD(T)'s region.", "unit_cell_ang": [[4.356, 0.0, 0.0], [0.0, 4.356, 0.0], [0.0, 0.0, 4.356]], "supercell_ang": [[0.0, 8.713, 8.713], [8.713, 0.0, 8.713], [8.713, 8.713, 0.0]], "atoms": ["V* 0.00 0.00 0.00 → -0.53 0.92 -0.38", "Si* 0.01 2.32 0.00 → 0.59 2.74 -0.32", "C* 1.11 3.30 1.11 → 1.23 3.40 1.19", "C* -1.10 3.30 -1.11 → -1.07 3.22 -1.08", "C* -1.15 1.15 1.15 → -1.38 0.90 1.35", "C* 1.15 1.15 -1.16 → 1.29 1.10 -1.22", "C* -1.15 -1.15 -1.15 → -1.12 -1.08 -1.09", "C* 1.15 -1.15 1.15 → 1.05 -1.04 1.06", "Si -2.32 0.00 0.00 → -2.44 -0.08 0.12", "Si 0.01 0.00 -2.32 → 0.02 -0.05 -2.36", "Si 0.01 -2.32 0.00 → -0.01 -2.17 -0.01", "Si 0.01 0.00 2.32 → -0.07 -0.01 2.23", "Si 2.32 0.00 0.00 → 2.23 0.01 -0.02", "Si 2.19 4.37 0.00 → 2.27 4.44 -0.01", "Si 0.01 4.37 -2.19 → 0.04 4.36 -2.20", "Si 2.21 2.20 -2.20 → 2.27 2.23 -2.26", "Si -2.17 2.18 -2.18 → -2.17 2.12 -2.17", "C 1.09 5.45 -1.09 → 1.10 5.47 -1.09", "C -3.30 1.11 -1.11 → -3.33 1.07 -1.07", "C 3.28 3.28 -1.09 → 3.32 3.30 -1.10", "Si 0.00 4.37 2.19 → 0.00 4.37 2.20", "Si -2.19 4.37 0.00 → -2.16 4.32 0.02", "C -1.10 1.11 -3.30 → -1.09 1.08 -3.34", "Si 2.18 2.18 2.18 → 2.20 2.18 2.20", "C 1.09 3.28 -3.28 → 1.11 3.28 -3.31", "Si -2.20 2.20 2.20 → -2.24 2.17 2.24"]}, "run_times": ["r²SCAN single point, in the DFT code, 2 runs (129 atoms): 14 to 15 s each on 16 vCPUs (AMD EPYC).", "HSE06 single point, in the DFT code, 2 runs (129 atoms): 97 to 140 s each on 16 vCPUs (AMD EPYC).", "RPA+ single point on r²SCAN's orbitals, in the DFT code, 2 runs (129 atoms): 1,887 to 2,186 s each on 32 vCPUs (AMD EPYC).", "RPA+ single point on HSE06's orbitals, in the DFT code, with no result, 2 runs (129 atoms): 991 to 1,159 s each on 32 vCPUs (AMD EPYC).", "RPA+ single point on HSE06's orbitals, in the DFT code, 2 runs (129 atoms): 1,754 to 2,864 s each on 60 vCPUs (AMD EPYC, Intel Xeon).", "CCSD(T) within RPA+ single point on HSE06's orbitals, in the DFT code, 2 runs (129 atoms): 6,103 to 12,019 s each on 60 vCPUs (Intel Xeon)."]}